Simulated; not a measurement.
{"formula": "BaTiO3", "space_group": "P4mm", "property": "point defect", "of": {"defect": "Cu on Ba's site"}, "method": {"name": "HSE06 supercell at one k-point, with the atoms relaxed from where r²SCAN left them after a search in PBEsol, and corrected for its size, with r²SCAN's changes of energy in a larger supercell of 130 atoms", "program": "VASP 6.6.1, with our DFT code for the band gap and the permittivities, and pydefect 0.10.1 for the correction", "known_error": "Twelve levels of V to Ni in five semiconductors, none an oxide or halide, lay 0.2 eV too near the valence band on average and up to 0.75; those tests had no larger supercell and no relaxation in the hybrid. This method failed a later check on 3d metals on a host atom's site, though it would have passed without the cases in Ge. It missed 10 of 29 measured levels, and we allowed at most a fifth. With each missed one put at a band edge, it was off by 22% of the gap on average, and a guess of mid-gap by 22%. That leaves out 16 more, which it hadn't settled or hadn't been run for. Of the 14 in hosts other than Ge it missed 1, and was off by 9%, against that guess's 22%."}, "notes": ["Charges from +1 to −3 were calculated, in a supercell of 60 atoms whose images lie 9.8 Å apart. There, at one mean-value k-point, away from Γ, VASP relaxed 29 defect structures with PBEsol, and then, with r²SCAN, the best at each charge that the defect held. A relaxation stops, often at its first step in the second functional, once it is predicted to gain under 4 meV more in the first or 8 meV in the second, and that gain is counted. One that runs out of steps may have up to 50 meV left. The size correction (after Kumagai and Oba) uses a static permittivity taken as 21 to over 200 by axis. In our DFT code's perturbation theory with r²SCAN a polar vibration is imaginary, at 129i cm⁻¹, so the crystal has no static permittivity of its own, and that vibration is taken as real and very soft.", "Where Cu has a partly filled d or f shell, its levels are less sure, since its starting structures and spins come from semilocal functionals, and a hybrid too can misplace such a shell.", "Each charge's spin was chosen at a k-point that splits degenerate levels, and in PBEsol unless another came close there, so a higher one may be the true one. Only the nearest neighbours are listed, so longer bonds may be left out.", "In such a compound of Ti, HSE06's gap may be too wide as well as too narrow, and the levels' depths err with it.", "The remaining notes are on the crystal's structure and ground state.", "The gap in r²SCAN is typically 20 to 30% too narrow, by our tests."], "caution": "Some of these results are doubtful; see the notes after them.", "values": {"host_band_gap_eV": 3.35, "stable_charges": [1, 0, -1], "transition_levels": [{"charges": "+1/0", "above_valence_band_eV": 0.99, "below_conduction_band_eV": 2.36}, {"charges": "0/-1", "above_valence_band_eV": 2.67, "below_conduction_band_eV": 0.68}], "capture_of_a_carrier": {"charge_before": 1, "captures": "electron", "zero_phonon_line_eV": 2.36, "relaxation_energy_eV": 1.18, "mean_phonon_energy_meV": 74, "huang_rhys_factor": 15.9, "classical_barrier_to_nonradiative_capture_eV": 0.3, "emission_peak_if_radiative_eV": 1.19, "emission_width_at_300_K_eV": 0.74}}, "structure": {"cell": {"a": 3.972, "c": 4.113}, "sites": [["Ba", "1a", 0, 0, 0], ["Ti", "1b", 0.5, 0.5, 0.4819], ["O", "1b", 0.5, 0.5, 0.0391], ["O", "2c", 0.5, 0, 0.5222]], "relaxed_in": "r²SCAN", "starting_structure": "a measured one from the Crystallography Open Database"}, "ground_state": {"method": "r²SCAN", "program": "our DFT code", "energy_above_hull_meV_per_atom": 0, "magnetic_order": "none"}, "notes_on_the_results": {"notes": ["By its imaginary polar vibration the perfect crystal would distort at 0 K, and these numbers are for the undistorted form.", "VASP then relaxed the perfect cell and three of the defect's structures in HSE06, on the same lattice. The perfect cell's atoms moved by up to 0.02 Å, which gained 0.09 eV, and the defect's structures were given the same moves beforehand. The valence-band top is the perfect cell's highest level, moved by r²SCAN's step from its k-point to the true top. The gap of 3.35 eV is HSE06's by our DFT code on r²SCAN's structure, plus the 0.04 eV by which relaxing widened it at the cell's k-point.", "With r²SCAN, VASP also relaxed the states that are stable or nearly so in a larger supercell, of 130 atoms whose images lie 12.6 Å apart, and corrected them likewise. That changed their energies by −0.08 eV at +1, −0.03 eV at 0 and −0.02 eV at −1. HSE06 wasn't run in that cell, and its energies at those charges are given the same changes.", "As the Fermi level rises through the gap, the defect's charge goes from +1 to 0, then −1. (+1/0) lies 0.99 eV above the valence-band top and 2.36 eV below the conduction-band bottom. (0/−1) lies 2.67 eV above the valence-band top and 0.68 eV below the conduction-band bottom.", "Counting from the valence-band top, the study from r²SCAN's energies, in HSE06's gap of 3.31 eV on r²SCAN's structure, has (+1/0) at 1.38 eV; (0/−1) at 2.60 eV.", "At a charge of −1, it has 4 O at 2.17 to 2.24 Å, where Ba had 12 O at 2.78 to 2.94 Å (of which 8 O are now 3.03 to 3.77 Å away), and lies 1.0 Å off the site. At a charge of 0, with one unpaired electron and 65% of the atoms' spin on one Cu, it has 4 O at 1.97 Å, where Ba had 12 O at 2.78 to 2.94 Å (of which 8 O are now 3.24 to 4.08 Å away), and lies 1.4 Å off the site. At a charge of +1, it has 4 O at 1.84 Å, where Ba had 12 O at 2.78 to 2.94 Å (of which 8 O are now 3.32 to 4.20 Å away), and lies 1.5 Å off the site.", "The defect's own relaxation in HSE06 gained 0.05 eV at +1, 0.03 eV at 0 and 0.05 eV at −1.", "At a charge of +1 the defect can capture an electron from the conduction-band bottom, which frees 2.36 eV. The atoms then move, by 1.8 amu^½ Å in mass-weighted distance, and give 1.18 eV to phonons, so the emission peaks at 1.19 eV. Of that relaxation, 0.39 eV is the correction for the cell's size, mostly for the ions' polarisation beyond it. The motion and its forces are only those within the cell. By the forces that set off that motion, the phonons' mean energy is 74 meV, and so the Huang–Rhys factor is 16. That makes the band 0.70 eV wide at half its height in the cold, and 0.74 eV at 300 K. The two states' parabolas cross 0.30 eV up, which is the classical barrier to capture without light. Any error in HSE06's gap passes into these energies. Stiff modes rule the phonons' mean energy, so the Huang–Rhys factor is a lower bound. This isn't the light of a transition within Cu's own d or f shells, which wasn't calculated. In our one test, HSE06 put the emission of C in GaN 0.6 eV too low.", "Another form of this crystal is 2 meV per atom lower, so this one may be unstable to a distortion that this supercell can't hold.", "The functionals r²SCAN, HSE06 and DD-RSH-CAM agree that this defect can turn positive (a donor level) or negative (an acceptor level), and that it is stable at a charge of +1, 0 and −1. A level counts here however deep it is, and needn't dope the crystal. Of the levels that can be compared, (+1/0) differs most: r²SCAN, HSE06 and DD-RSH-CAM put it 42%, 30% and 16% of the way up their gaps, and differ by 26% of the gap. These results aren't independent: each hybrid starts from r²SCAN's structures and spins and tries no other charge, and r²SCAN takes HSE06's band edges.", "Across a series of dopants on Ba's site in this crystal, r²SCAN, HSE06 and DD-RSH-CAM mostly agree on the trend of the levels that all three give as values. Among 9 dopants, 15 pairs of those levels have the same charges and lie at least 5% of the gap apart in some functional, and all three put 12 of these pairs in the same order. That leaves out any level that one of them doesn't settle, on which they may agree less. On whether a dopant can turn positive, negative, both or neither anywhere in the gap, they agree for 7 of the 7 whose stable charges all three give."]}, "run_times": {"this_property": ["Our DFT code, r²SCAN single point (5 atoms, 128 k-points): 5 s on 4 vCPUs (AMD EPYC).", "Our DFT code, HSE06 single point (5 atoms, 128 k-points): 11 s on 16 vCPUs (AMD EPYC).", "Our DFT code, r²SCAN single point with band energies (5 atoms, 250 k-points, bands at 4 k-points): 5 s on 4 vCPUs (AMD EPYC).", "Our DFT code, r²SCAN DFPT Γ-point phonons, permittivity and Born charges with their ground state (5 atoms, 250 k-points, further k-points of its own for the field's response): 31 s on 4 vCPUs (Intel Xeon).", "pydefect, finite-size charge corrections, 33 runs: 2 to 6 s each on 4 vCPUs (AMD EPYC), summing to 1.7 min.", "Its runs, timed or not, include those on the perfect crystal, and the semilocal search for the defect's structures."]}}